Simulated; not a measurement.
{"formula": "LaAuOSe", "space_group": "P4bm", "property": "band gap under pressure", "method": {"name": "r²SCAN, from cells of slightly less and more volume with the shape and atoms relaxed, at 0 K", "program": "dft", "known_error": "In our tests of r²SCAN on nine mostly stiff crystals without moments, the gap's dE/d ln V was on average 1.0 eV from the measured one and its dE/dP 7 meV per GPa, though a soft crystal's error per GPa can be many times that."}, "notes": ["The slopes leave out spin–orbit coupling, which can change them.", "The remaining notes are on the crystal's structure and ground state.", "In our tests on compounds of Rh, Ir, Pd, Pt or Au with oxygen or a halogen, the gap in r²SCAN was typically 30 to 50% narrower than HSE06's, which may itself be too wide."], "caution": "Some of these results are doubtful; see the notes after them.", "values": {"gap_slope_with_pressure_meV_per_GPa": 31.7, "gap_slope_with_log_volume_eV": -2.37, "least_direct_gap_slope_with_log_volume_eV": -2.37, "hydrostatic_bulk_modulus_GPa": 74.9}, "structure": {"cell": {"a": 5.825, "c": 9.503}, "sites": [["La", "2a", 0, 0, 0], ["La", "2b", 0.5, 0, 0.2564], ["Au", "4c", 0.1766, 0.6766, 0.616], ["O", "4c", 0.249, 0.749, 0.1307], ["Se", "2a", 0, 0, 0.4321], ["Se", "2b", 0.5, 0, 0.8396]], "relaxed_in": "r²SCAN", "starting_structure": "a calculated one from the Open Quantum Materials Database"}, "ground_state": {"method": "r²SCAN", "program": "dft", "energy_above_hull_meV_per_atom": 81, "band_gap_eV": 1.51, "band_gap_with_spin_orbit_eV": 1.45, "magnetic_order": "none"}, "notes_on_the_results": {"notes": ["With 2% less and more volume (steps of 0.02 in ln V), and the shape and atoms relaxed, the pressure changes by +1.56 and −1.43 GPa, which is a bulk modulus of 74.9 GPa. Each 1% of volume changes a by 0.22% and c by 0.56%.", "The r²SCAN gap changes by +45 meV when squeezed and by −50 meV when stretched, so dE/d ln V is −2.37 eV and dE/dP is 31.7 meV per GPa.", "The gap stays direct, so the least direct gap has nearly the same slope.", "A small strain leads to a lower energy, so the structure may be unstable, and these results are for it with its symmetry kept.", "The remaining notes are on the crystal's structure and ground state.", "The crystal lies 81 meV per atom above another structure of this formula, one from OQMD in space group Cmme."]}, "run_times": {"this_property": ["r²SCAN relaxation in a fixed cell, 7 runs (16 atoms, 128 k-points): from 9 s (3 steps) to 41 s (4 steps) on 16 vCPUs, summing to 2.8 min.", "r²SCAN single point with band energies, 3 runs (16 atoms, 36 k-points, bands at 46 k-points): 19 to 23 s each on 16 vCPUs (Intel Xeon), summing to 64 s.", "Together these used 62 vCPU-minutes."]}}